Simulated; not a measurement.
{"formula": "Sr2CoO4", "space_group": "Cmce", "property": "Bader charges", "method": {"name": "r²SCAN+U (U = 2.3 eV on Co), with Bader's analysis of the density", "program": "our DFT code", "known_error": "In our tests on over 100 crystals, our DFT code's and VASP's mean charges of an element differed by 0.01 e in the median, and by about 0.3 e at most, in perchlorates, where our DFT code's match a calculation with all the electrons."}, "notes": ["Sites are numbered by element in the order of the structure's list, and are given only where an element's atoms differ by 0.05 e or more.", "A Bader charge is not an oxidation state: in a salt it's usually smaller, and in an alloy it also counts how the atoms share the space.", "Our own script averages the atoms' charges, and gives any maximum of the density on a bond between two like atoms of a non-metal or metalloid to those atoms.", "The remaining notes are on the crystal's structure and ground state.", "In our tests on oxides, the gap in r²SCAN with a U missed measured ones by 0.5 eV on average, and was about as often too wide as too narrow.", "r²SCAN+U can choose the wrong magnetic order, or give one to a crystal that really has none."], "caution": "The crystal's structure or ground state is in some doubt; see the notes after the results.", "structure": {"cell": {"a": 12.538, "b": 5.415, "c": 5.415}, "sites": [["Sr", "8d", 0.3552, 0, 0], ["Co", "4a", 0, 0, 0], ["O", "8d", 0.1585, 0, 0], ["O", "8f", 0, 0.2301, 0.2301]], "relaxed_in": "r²SCAN+U (U = 2.3 eV on Co)", "starting_structure": "a calculated one from the Materials Project"}, "values": {"mean_charges_e": {"Sr": 1.6, "Co": 1.73, "O": -1.23}, "charges_of_unlike_sites_e": {"O1": -1.31, "O2": -1.15}, "mean_basin_volumes_Å3": {"Sr": 16.0, "Co": 6.9, "O": 13.2}}, "ground_state": {"method": "r²SCAN+U", "program": "our DFT code", "energy_above_hull_meV_per_atom": 0, "magnetic_order": "ferromagnetic", "kind_of_order_is_decided_in_this_method": false}, "notes_on_the_results": {"notes": ["The remaining notes are on the crystal's structure and ground state.", "The crystal's relaxation began in space group C2/m with 28 atoms in the primitive cell, and ended within 0.03 Å of the higher symmetry of space group Cmce.", "The magnetic order is undecided, since the lowest states are too close to rank with confidence."]}, "run_times": {"this_property": ["Our DFT code, r²SCAN+U single point with Bader charges (28 atoms, 108 k-points, spin-polarised): 79 s on 16 vCPUs (Intel Xeon)."]}}